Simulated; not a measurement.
{"formula": "Cu2ZnO4", "space_group": "P-1", "property": "effective masses", "method": {"name": "r²SCAN without spin–orbit coupling or phonons, as the bare bands' conductivity masses, averaged over each edge's carriers at 300 K", "program": "The DFT code and BoltzTraP2 26.3.1", "known_error": "We have no test on the edges of a gap that may lie between d levels, whose masses depend strongly on the functional."}, "notes": ["A carrier's mass is the harmonic mean over directions.", "The distance to the next band is the least at one k-point, among the states within 0.1 eV of the edge.", "Coordinates of k are in the reciprocal axes of the conventional cell.", "The remaining notes are on the crystal's structure and ground state.", "The gap of an oxide of Zn, Cd, In or tetravalent Sn in r²SCAN is often half the real one."], "caution": "Some of these results are doubtful; see the notes after them.", "structure": {"cell": {"a": 3.2, "b": 9.087, "c": 10.003, "alpha": 88, "beta": 81.36, "gamma": 82.41}, "sites": [["Cu", "2i", -0.0051, 0.0729, 0.1163], ["Cu", "2i", 0.1669, 0.5657, 0.882], ["Cu", "2i", 0.1671, 0.4264, 0.6083], ["Cu", "2i", 0.2435, 0.0637, 0.6118], ["Zn", "2i", 0.3819, 0.7352, 0.1692], ["Zn", "2i", 0.226, 0.2322, 0.3409], ["O", "2i", 0.215, 0.7481, 0.7985], ["O", "2i", 0.1045, 0.6148, 0.5333], ["O", "2i", 0.1108, 0.3786, 0.9507], ["O", "2i", 0.2067, 0.8923, 0.0435], ["O", "2i", 0.1852, 1.011, 0.2718], ["O", "2i", 0.1659, 0.243, 0.6974], ["O", "2i", 0.3806, 0.8802, 0.5331], ["O", "2i", 0.4831, 0.4788, 0.7344]], "relaxed_in": "r²SCAN", "starting_structure": "a calculated one from the Alexandria database"}, "values": {"electron_mass_mₑ": 1.4, "electron_masses_by_direction_mₑ": {"at 2° from the normal to the ac plane": 0.8, "at 5° from a": 2.0, "at 4° from c": 2.6}, "electron_density_of_states_mass_mₑ": 2.3, "effective_density_of_conduction_states_at_300_K_per_cm3": 8.8e+19, "conduction_bottom_at": "near k = (0.21, 0.06, 0.07)", "distance_to_the_next_conduction_band_eV": 0.25, "hole_mass_mₑ": 2.2, "hole_masses_by_direction_mₑ": {"at 9° from the normal to the bc plane": 1.2, "at 19° from c": 3.1, "at 16° from b": 5.0}, "hole_density_of_states_mass_mₑ": 2.3, "effective_density_of_valence_states_at_300_K_per_cm3": 8.8e+19, "valence_top_at": "zone-boundary point k = (0, 0, 0.5)", "distance_to_the_next_valence_band_eV": 0.05}, "ground_state": {"method": "r²SCAN", "program": "dft", "energy_above_hull_meV_per_atom": 43, "magnetic_order": "none"}, "notes_on_the_results": {"notes": ["The gap of these bands, 0.39 eV, is well under HSE06's with spin–orbit coupling, 1.77, but HSE06 can overstate the gaps of such compounds, so either may be the nearer.", "The remaining notes are on the crystal's structure and ground state.", "The crystal's relaxation moved far from the starting structure.", "The crystal lies 43 meV per atom above another structure of this formula, one from the Materials Project in space group Fd-3m."]}, "run_times": {"this_property": ["r²SCAN single point with band energies, 6 runs (28 atoms, 90 k-points): from 16 s (bands at 1 k-point) to 48 s (bands at 320 k-points) on 16 vCPUs (AMD EPYC), summing to 3.6 min.", "BoltzTraP2, band interpolation and Boltzmann transport (28 atoms, 9 bands, 610 irreducible k-points): 12 s on 4 vCPUs (AMD EPYC).", "Together these used 58 vCPU-minutes."]}}